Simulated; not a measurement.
{"formula": "WZn6", "space_group": "Fm-3m", "property": "magnetic moments under pressure", "method": {"name": "r²SCAN, from cells of slightly less and more volume with the shape and atoms relaxed, at 0 K", "program": "dft", "known_error": "In our tests of r²SCAN on three strongly magnetic metals, the net moment's fall with pressure was within 12% of the measured one in two of them, but three times too small in YFe₂, and in 29 crystals whose d ln m/d ln V was 1 or more, another meta-GGA found no magnetic order in half, and typically differed by a factor of two in the rest."}, "notes": ["The values leave out spin–orbit coupling."], "caution": "The crystal's structure or ground state is in some doubt; see the notes after the results.", "values": {"log_moment_slope_with_log_volume": null, "hydrostatic_bulk_modulus_GPa": 115}, "structure": {"cell": {"a": 7.615}, "sites": [["W", "4a", 0, 0, 0], ["Zn", "24d", 0, 0.25, 0.25]], "relaxed_in": "r²SCAN", "starting_structure": "a calculated one, made by putting other elements into a structure from the Materials Project or the Crystallography Open Database and relaxing it with the learned potential PET-OMat"}, "ground_state": {"method": "r²SCAN", "program": "dft", "energy_above_hull_meV_per_atom": 29, "magnetic_order": "ferromagnetic", "kind_of_order_is_decided_in_this_method": false}, "notes_on_the_results": {"notes": ["With 2% less and more volume (steps of 0.02 in ln V), and the shape and atoms relaxed, in the same magnetic order, the pressure changes by +2.41 and −2.20 GPa, which is a bulk modulus of 115 GPa.", "The moments are too weak for a slope, at 0.036 μB per atom. From the squeezed cell to the stretched one, the integral of the spin density's size is 0.036, 0.036 and 0.036 μB per atom.", "The remaining notes are on the crystal's structure and ground state.", "The magnetic order is undecided, since the lowest states are too close to rank with confidence. DFT often gives a metal weak moments that the real one lacks, so this one's may not be real."]}, "run_times": {"this_property": ["r²SCAN relaxation in a fixed cell, 3 runs (7 atoms, 9×9×9 k-mesh, spin-polarised, 1 step): 4 s each on 16 vCPUs (AMD EPYC), summing to 12 s."]}}